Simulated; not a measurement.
{"formula": "Sc6In5Al", "space_group": "Cmmm", "property": "plasma frequency and Fermi velocity", "method": {"name": "r²SCAN", "program": "The DFT code and BoltzTraP2 26.3.1", "known_error": "In our tests on 28 metals, its plasma frequencies missed the measured ones by 13% in the median and were mostly too high, most of all in the magnets Fe and FeSn, at 1.7 and 2.6 times the measured."}, "notes": ["BoltzTraP2 interpolated the bands from 2423 irreducible k-points. The sums over the Fermi surface are at 300 K, without spin–orbit coupling. The plasma frequency is Drude's, unscreened. All electrons are taken to have one mean free path λ, which isn't calculated. Correlations that make electrons heavier are left out.", "These are the figures of the magnetic order that is given, and can change much with that order.", "The remaining notes are on the crystal's structure and ground state.", "r²SCAN can give a metal moments that are too large, or that the real one lacks, and can choose the wrong order."], "structure": {"cell": {"a": 4.475, "b": 13.449, "c": 8.684}, "sites": [["Sc", "4k", 0, 0, 0.2538], ["Sc", "8n", 0, 0.3344, 0.254], ["In", "2b", 0.5, 0, 0], ["In", "4i", 0, 0.167, 0], ["In", "4j", 0, 0.1624, 0.5], ["Al", "2c", 0.5, 0, 0.5]], "relaxed_in": "r²SCAN", "starting_structure": "a calculated one from the Alexandria database"}, "values": {"plasma_frequency_eV": 3.76, "rms_fermi_velocity_1e5_m_per_s": 4.63, "resistivity_times_mean_free_path_1e-16_ohm_m2": 18.0, "lowest_plasma_frequency_eV": 3.67, "highest_plasma_frequency_eV": 3.87, "resistivity_times_mean_free_path_along_best_axis_1e-16_ohm_m2": 17.0, "resistivity_times_mean_free_path_along_worst_axis_1e-16_ohm_m2": 18.6}, "ground_state": {"method": "r²SCAN", "program": "dft", "energy_above_hull_meV_per_atom": 7, "magnetic_order": "antiferromagnetic"}, "notes_on_the_results": {"notes": ["The plasma frequency is 3.87 eV along a, 3.75 along b and 3.67 along c, with a root mean square of 3.76. On their own k-mesh, these sums have 0.55 states per eV and atom at the Fermi level.", "The resistivity times λ is 17.0 × 10⁻¹⁶ Ω m² along a, 18.5 along c and 18.6 along b, with a harmonic mean of 18.0."]}, "run_times": {"this_property": ["r²SCAN single point with band energies, 11 runs (12 atoms, 400 k-points, spin-polarised): from 40 s (bands at 66 k-points) to 2.2 min (bands at 808 k-points) on 16 vCPUs (AMD EPYC), summing to 17 min.", "BoltzTraP2, band interpolation and Boltzmann transport, 5 runs (12 atoms): from 6 s (16 bands, 66 irreducible k-points) to 41 s (18 bands, 2,423 irreducible k-points) on 4 vCPUs (AMD EPYC), summing to 77 s.", "Together these used 4.7 vCPU-hours."]}}